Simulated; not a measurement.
{"formula": "Sr4Ca3Sn3N2", "space_group": "Cmmm", "property": "band gap", "method": {"name": "HSE06, without phonons or spin–orbit coupling, but for the values that name the coupling", "program": "dft", "known_error": "In our tests HSE06 closed several narrow gaps, of up to 0.3 eV, and an optical one of 0.75 eV. A zero can also be false where the real crystal has a lower symmetry."}, "notes": ["The calculation keeps the crystal's symmetry, so it could miss a gap that needs orbitals or charges to order, or atoms to pair."], "structure": {"cell": {"a": 5.144, "b": 25.248, "c": 5.016}, "sites": [["Sr", "4i", 0, 0.1961, 0], ["Sr", "4i", 0, 0.4045, 0], ["Ca", "2a", 0, 0, 0], ["Ca", "4j", 0, 0.0887, 0.5], ["Sn", "2c", 0.5, 0, 0.5], ["Sn", "4j", 0, 0.2899, 0.5], ["N", "4i", 0, 0.0984, 0]], "relaxed_in": "r²SCAN", "starting_structure": "a calculated one from the Open Quantum Materials Database"}, "values": {"band_gap_eV": 0.0, "band_gap_with_spin_orbit_eV": 0.0}, "ground_state": {"method": "r²SCAN", "program": "dft", "energy_above_hull_meV_per_atom": 22, "band_gap_eV": 0.0, "band_gap_with_spin_orbit_eV": 0.0, "magnetic_order": "none"}, "notes_on_the_results": {"notes": ["When HSE06 is made self-consistent with spin–orbit coupling, any gap is still under 0.05 eV.", "The remaining notes are on the crystal's structure and ground state.", "Another structure of this formula, one from OQMD in space group Cmmm too but with its atoms arranged differently, lies 20 meV per atom below the crystal."]}, "run_times": {"this_property": ["HSE06 single point with band energies (12 atoms, 60 k-points, bands at 5 k-points): 41 s on 16 vCPUs (Intel Xeon).", "HSE06+SOC single point with band energies (12 atoms, 60 k-points, bands at 2 k-points): 3.4 min on 32 vCPUs (Intel Xeon).", "Together these used 2.0 vCPU-hours."]}}